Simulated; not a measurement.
{"formula": "TiCuZn6", "space_group": "Amm2", "property": "electric field gradients and quadrupole couplings", "method": {"name": "r²SCAN", "program": "dft", "known_error": "In our tests on 74 crystals, none a known magnet or with a U, 83 quadrupole couplings lay typically 10% from the measured ones, but small ones can be far off, and in four salts with nearly degenerate d orbitals Fe's Mössbauer splittings were mostly 1.6 to 3 times too large."}, "notes": ["The gradients are for atoms at rest. Vzz is the tensor's principal value of largest size. A coupling is the size of eQVzz/h, for the isotope's tabulated quadrupole moment Q (Stone, IAEA, INDC(NDS)-0833, 2021). A site's number counts its element's sites in the structure's order.", "At Ti, Zn1, Zn2, Zn3 and Zn4, a coarser mesh of k-points may change the gradient by up to a quarter, or by 0.04 × 10²¹ V/m² where it is small."], "caution": "Some of these results are doubtful; see the notes after them.", "structure": {"cell": {"a": 4.128, "b": 6.145, "c": 8.907}, "sites": [["Ti", "2a", 0, 0, 0], ["Cu", "2b", 0.5, 0, 0.2454], ["Zn", "2a", 0, 0, 0.4378], ["Zn", "2b", 0.5, 0, 0.8047], ["Zn", "4d", 0, 0.2163, 0.7226], ["Zn", "4e", 0.5, 0.216, 0.5267]], "relaxed_in": "r²SCAN", "starting_structure": "a calculated one from the Alexandria database"}, "values": {"sites": {"Ti": {"Vzz_1e21_V_per_m2": 1.5, "asymmetry": 0.13, "isotope": "49Ti", "quadrupole_coupling_size_MHz": 8.93, "highest_NQR_line_MHz": 1.91}, "Cu": {"Vzz_1e21_V_per_m2": 1.33, "asymmetry": 0.2, "Vzz_axis": "along b", "isotope": "63Cu", "quadrupole_coupling_size_MHz": 7.09, "highest_NQR_line_MHz": 3.57}, "Zn1": {"Vzz_1e21_V_per_m2": 2.91, "asymmetry": 0.54, "isotope": "67Zn", "quadrupole_coupling_size_MHz": 8.59, "highest_NQR_line_MHz": 2.45}, "Zn2": {"Vzz_1e21_V_per_m2": 4.74, "asymmetry": 0.84, "isotope": "67Zn", "quadrupole_coupling_size_MHz": 14.0, "highest_NQR_line_MHz": 3.8}, "Zn3": {"Vzz_1e21_V_per_m2": -5.39, "asymmetry": 0.28, "isotope": "67Zn", "quadrupole_coupling_size_MHz": 15.9, "highest_NQR_line_MHz": 4.69}, "Zn4": {"Vzz_1e21_V_per_m2": 2.75, "asymmetry": 0.37, "isotope": "67Zn", "quadrupole_coupling_size_MHz": 8.11, "highest_NQR_line_MHz": 2.37}}}, "ground_state": {"method": "r²SCAN", "program": "dft", "energy_above_hull_meV_per_atom": 72, "magnetic_order": "antiferromagnetic"}, "notes_on_the_results": {"notes": ["By Löwdin's projections, Cu's d orbitals hold 9.82 electrons, and dxy + dx²−y² − (dxz + dyz)/2 − dz² is −0.02, with z along the axis of Vzz. These counts move charge from anions to cations, so they compare only between sites with like neighbours, and to about 0.03 electron. A positive imbalance makes Vzz more positive, but uneven p orbitals, which aren't counted, often outweigh it.", "The gradients are those of the magnetic state, whose order, uneven filling of the orbitals or slight distortion can give a site a gradient or an asymmetry that the structure's symmetry forbids. Where it makes a site's atoms differ, the largest is given. Vzz runs from −5.39 to −5.21 at Zn3. An NQR line leaves out the hyperfine field of that order, which would split it.", "Where the asymmetry is near 1, Vzz's sign and axis say little.", "The remaining notes are on the crystal's structure and ground state.", "Only some starts reach its moments, and DFT often gives such a metal moments that the real one lacks, so this one's may not be real."]}, "run_times": {"this_property": ["r²SCAN single point with electric field gradients, 2 runs (16 atoms, spin-polarised): 2.1 min (384 k-points) and 4.0 min (924 k-points) on 16 vCPUs (Intel Xeon).", "r²SCAN single point (16 atoms, 384 k-points, spin-polarised): 2.5 min on 16 vCPUs (Intel Xeon).", "Together these used 2.3 vCPU-hours."]}}